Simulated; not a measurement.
{"formula": "Mn3CoPt12", "space_group": "P4/mmm", "property": "magnetocrystalline anisotropy and orbital moments", "method": {"name": "r²SCAN with spin–orbit coupling, in the projected form, by second variation, summed by tetrahedra", "program": "dft", "known_error": "On 20 ferromagnetic metals in our tests, given their measured structures and orders, it had the measured easy direction for 16 and the anisotropy constant within a factor of two for 10, but another order can reverse its sign. r²SCAN has no unique form for spins that can tilt. On 60 random magnets with small cells, in the DFT code but with smearing, older PAW data and coarser k-meshes, the spin–orbit part in its multicollinear form, which we trust less, differed from the projected form's by a median of 21%, and had the other sign for 6. In the projected form, second variation came within 10% of self-consistent runs for 56 of the 58 of those that had both."}, "notes": ["The anisotropy field is 2K/M, the magnetic hardness is √(K/μ₀M²), and the bound on the energy product is for a coercivity as large as that field.", "With so heavy an element, second variation can be a third off a self-consistent result.", "The anisotropy is for 0 K, and includes the dipolar energy. We haven't tested the orbital moments against measurements.", "An element's sites are numbered as they come in the structure.", "The remaining notes are on the crystal's structure and ground state.", "r²SCAN puts the magnetic metals Cr, Fe and Co too low in energy beside many of their compounds, so one that has been made can seem unstable, most of all where that element is among its competing phases.", "r²SCAN can give a metal moments that are too large, or that the real one lacks, and can choose the wrong order."], "values": {"anisotropy_constant_MJ_per_m3": 0.46, "anisotropy_energy_meV_per_magnetic_atom": 0.17, "easy_axis": "c", "direction_is_clear_of_the_k_point_error": true, "anisotropy_field_T": 1.3, "magnetic_hardness_parameter": 0.89, "bound_on_the_energy_product_kJ_per_m3": 145, "spin_magnetisation_T": 0.85, "orbital_moments_μB": {"spins along c": {"Mn1": 0.021, "Mn2": 0.022, "Co": 0.063, "Pt1": 0.033, "Pt2": 0.095, "Pt3": 0.035, "Pt4": 0.023, "Pt5": 0.04}, "spins along a": {"Mn1": 0.02, "Mn2": 0.025, "Co": 0.072, "Pt1": 0.028, "Pt2": 0.064, "Pt3": 0.03, "Pt4": 0.028, "Pt5": 0.042}}}, "structure": {"cell": {"a": 3.895, "c": 15.651}, "sites": [["Mn", "1a", 0, 0, 0], ["Mn", "2g", 0, 0, 0.2502], ["Co", "1b", 0, 0, 0.5], ["Pt", "1c", 0.5, 0.5, 0], ["Pt", "1d", 0.5, 0.5, 0.5], ["Pt", "2h", 0.5, 0.5, 0.2514], ["Pt", "4i", 0, 0.5, 0.1255], ["Pt", "4i", 0, 0.5, 0.3773]], "relaxed_in": "r²SCAN", "starting_structure": "a calculated one from the Alexandria database"}, "ground_state": {"method": "r²SCAN", "program": "dft", "energy_above_hull_meV_per_atom": 3, "magnetic_order": "ferromagnetic"}, "notes_on_the_results": {"notes": ["Spin–orbit coupling is added to the collinear state by second variation. In r²SCAN the spin moments within atomic spheres are Mn1 4.06, Mn2 4.08, Co 2.37, Pt1 0.26, Pt2 0.28, Pt3 0.25, Pt4 0.24, Pt5 0.27 μB. The magnetic atoms are taken to be those of Mn1, Mn2 and Co.", "The easy axis is c. Spins at right angles to it, along a, cost 0.169 meV per magnetic atom more, so K = 0.46 MJ/m³, to within about 0.15 from the k-points and how they are summed.", "In meV per magnetic atom, the energy along a less that along c is made of +0.260 from spin–orbit coupling in second variation with smearing, −0.086 from removing the smearing and −0.004 from the dipolar fields between the atoms (without a sample's shape). Half the change in each element's spin–orbit energy is Mn +0.011, Co −0.059, Pt +0.303. That splits what two elements cause together equally between them, and would add up to the first part if second order were exact.", "Orbital moments are means over a site's atoms, projected on orthogonalised (Löwdin) atomic orbitals, in second variation, and positive where parallel to the atom's spin.", "The dipolar part is summed over the spin density of the run without spin–orbit coupling. It leaves out each atom's field on itself, taking an atom to be all the points that lie nearest to it.", "In its projected form, r²SCAN sees the spin density only along the direction that is being tested, so a tilt of the spins away from that direction has no exchange field.", "The finest k-mesh has 5,400 points. The directions' energies are summed on it by tetrahedra, which have no smearing but converge more slowly with the k-mesh. The density, the spin and orbital moments and the elements' shares have a Gaussian smearing of 0.1 eV. The PAW data and the cutoff, of 627 eV, are the defaults of the DFT code."]}, "run_times": {"this_property": ["r²SCAN single point (16 atoms, 200 k-points, spin-polarised): 90 s on 8 vCPUs (Intel Xeon).", "NumPy and SciPy, dipolar sum over the spin density: 15 s on 8 vCPUs (Intel Xeon).", "r²SCAN single point with force-theorem magnetic anisotropy, continued from the converged state, 2 runs (16 atoms, 200 k-points, spin-polarised): 9.7 min (1,600-point k-mesh for the non-self-consistent bands) and 21 min (5,400-point k-mesh for the non-self-consistent bands) on 8 vCPUs (Intel Xeon).", "Together these used 4.4 vCPU-hours."]}}